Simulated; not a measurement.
{"formula": "Ca3WO6", "space_group": "P2_1/c", "property": "relaxed structure and ground state", "method": {"name": "PBE", "program": "dft", "in_general": "The crystal is relaxed with density functional theory in a plane-wave PAW code, using PBE, a GGA functional, with spin. DFT starts from a learned potential's guess (PET-MAD or PET-OMat) where that lies near the starting structure, and from the starting structure too where the guess goes far. A few collinear magnetic orders are tried wherever a moment survives, and the relaxation keeps the starting symmetry unless such an order lowers it. All this is at 0 K, for perfectly ordered crystals, without zero-point energy, spin–orbit coupling, a Hubbard U or long-range dispersion forces."}, "values": {"volume_Å3_per_atom": 13.16, "density_g_per_cm3": 5.05, "formation_energy_eV_per_atom": -2.811, "band_gap_eV": 3.19, "least_direct_gap_eV": 3.41, "magnetic_order": "none"}, "structure": {"cell": {"a": 5.572, "b": 5.853, "c": 9.794, "beta": 124.48}, "sites": [["Ca", "2a", 0, 0, 0], ["Ca", "4e", 0.2263, 0.0565, 0.7423], ["W", "2d", 0.5, 0, 0.5], ["O", "4e", 0.1663, 0.1758, 0.45], ["O", "4e", 0.2596, 0.7254, 0.4269], ["O", "4e", 0.3916, 0.0558, 0.2759]], "relaxed_in": "PBE", "starting_structure": "a measured one from the Crystallography Open Database", "before_relaxation": {"space_group": "P2_1/c", "cell": {"a": 5.552, "b": 5.81, "c": 9.728, "beta": 124.61}, "sites": [["Ca", "2a", 0, 0, 0], ["Ca", "4e", 0.2294, 0.0569, 0.7442], ["W", "2d", 0.5, 0, 0.5], ["O", "4e", 0.1676, 0.1755, 0.4505], ["O", "4e", 0.2641, 0.7248, 0.4306], ["O", "4e", 0.387, 0.0526, 0.2746]]}}, "measured": ["Measured at an unlisted temperature: a = 5.552 Å, b = 5.810 Å, c = 9.728 Å and β = 124.61° (Day et al., Journal of Solid State Chemistry, 2011; COD 1563081). The relaxed volume is 1.9% larger. In the measured cell, the relaxed fractional coordinates put every atom within 0.03 Å of its measured place."], "notes_on_the_results": {"notes": ["Relaxed Ca₃WO₆: space group P2_1/c, 20 atoms in the primitive cell, 13.16 Å³ per atom, 5.05 g/cm³", "Neighbours: Ca1 has 6 O (2 at 2.28, 2 at 2.34 and 2 at 2.35 Å) [CaO₆ octahedron, angles 84 to 96°]. Ca2 has 8 O at 2.33 to 3.03 Å [1 more O at 3.41 Å]. W has 6 O (2 at 1.93 and 4 at 1.95 Å) [WO₆ octahedron]. O1 has 1 W at 1.93 Å and 4 Ca (2 at 2.28 to 2.35 and 2 at 2.73 to 2.78 Å). O2 has 1 W at 1.95 Å and 4 Ca (3 at 2.35 to 2.57 and 1 at 3.03 Å). O3 has 1 W at 1.95 Å and 3 Ca (1 at 2.33, 1 at 2.34 and 1 at 2.40 Å). The shortest Ca–Ca distance is 3.25 Å and Ca–W 3.33 Å.", "Formation energy: −2.811 eV per atom, from fcc Ca (space group Fm-3m), bcc W (space group Im-3m) and O₂ molecules.", "Magnetism: no moments survive from a start with parallel spins.", "Band gap (PBE): 3.19 eV, indirect, from the zone-boundary point k = (0.5, 0, 0) to Γ. The least direct gap is 3.41 eV, at Γ. Here k is in the reciprocal axes of the conventional cell."]}, "run_times": {"this_calculation": ["PBE single point, 2 runs (20 atoms): 13 s (36 k-points, spin-polarised) and 20 s (150 k-points) on 4 vCPUs (AMD EPYC).", "PBE relaxation (20 atoms, 36 k-points, 6 steps): 13 s on 4 vCPUs (AMD EPYC).", "PBE single point with band energies (20 atoms, 36 k-points, bands at 97 k-points): 23 s on 16 vCPUs (Intel Xeon).", "PBE single point with band energies (20 atoms, 36 k-points, bands at 51 k-points): 14 s on 4 vCPUs (AMD EPYC).", "Together these used 10 vCPU-minutes."]}}